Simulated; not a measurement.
{"formula": "TaVSe3", "space_group": "C2/m", "property": "magnetic ordering temperature, exchange couplings and magnons", "method": {"name": "r²SCAN linear response, with a classical Monte Carlo", "program": "The DFT code and UppASD 6.0.2"}, "notes": ["These values belong to the calculated collinear order, which may well not be the real one, and another order would have others.", "The spins are turned slightly, with all the electrons free to relax, and the energy is mapped on E = −Σ J e·e over pairs of unit vectors, so a positive J favours parallel spins.", "The model leaves out anisotropy, which can hold a collinear order against a small gain.", "The Curie–Weiss temperature is much rougher than an ordering temperature, and can have the wrong sign where couplings compete.", "A coupling's neighbours are the number of such pairs that an atom of its first site has, on average.", "With the same couplings, quantum spins S would have mean-field and Curie–Weiss temperatures (S + 1)/S times as large as these classical ones.", "The values leave out spin–orbit coupling.", "The remaining notes are on the crystal's structure and ground state.", "r²SCAN+rVV10 can choose the wrong magnetic order, or give one to a crystal that really has none."], "caution": "Some of these results are doubtful; see the notes after them.", "structure": {"cell": {"a": 13.388, "b": 3.334, "c": 11.797, "beta": 124.88}, "sites": [["Ta", "4i", 0.1508, 0, 0.3947], ["V", "4i", 0.4491, 0, 0.8673], ["Se", "4i", 0.124, 0, 0.0247], ["Se", "4i", 0.23, 0, 0.6547], ["Se", "4i", 0.4759, 0, 0.2876]], "relaxed_in": "r²SCAN+rVV10", "starting_structure": "a calculated one from the Open Quantum Materials Database"}, "values": {"neel_temperature_K": 92, "mean_field_temperature_K": 764, "curie_weiss_temperature_K": -530, "model_keeps_the_order": false, "magnon_bandwidth_meV": null, "mean_spins_with_what_they_induce_μB": {"V": 1.04}, "chief_couplings": [{"pair": "V–V", "distance_Å": 2.6, "neighbours": 1, "spins": "parallel", "J_meV": 52.9}, {"pair": "V–V", "distance_Å": 3.33, "neighbours": 2, "spins": "opposed", "J_meV": -64.2}, {"pair": "V–V", "distance_Å": 4.23, "neighbours": 1, "spins": "opposed", "J_meV": -10.1}, {"pair": "V–V", "distance_Å": 4.23, "neighbours": 1, "spins": "opposed", "J_meV": -6.8}, {"pair": "V–V", "distance_Å": 6.67, "neighbours": 2, "spins": "parallel", "J_meV": -2.2}, {"pair": "V–V", "distance_Å": 6.9, "neighbours": 2, "spins": "opposed", "J_meV": 0.27}, {"pair": "V–V", "distance_Å": 6.9, "neighbours": 2, "spins": "parallel", "J_meV": -0.14}, {"pair": "V–V", "distance_Å": 7.31, "neighbours": 1, "spins": "opposed", "J_meV": -28.2}, {"pair": "V–V", "distance_Å": 7.31, "neighbours": 1, "spins": "parallel", "J_meV": -9.1}, {"pair": "V–V", "distance_Å": 8.7, "neighbours": 1, "spins": "opposed", "J_meV": -4.6}, {"pair": "V–V", "distance_Å": 8.7, "neighbours": 1, "spins": "parallel", "J_meV": 0.1}]}, "ground_state": {"method": "r²SCAN+rVV10", "program": "dft", "energy_above_hull_meV_per_atom": 196, "magnetic_order": "antiferromagnetic"}, "notes_on_the_results": {"notes": ["In this calculation it is an insulator, with a gap of 0.21 eV. That is judged on a k-mesh, between whose points so narrow a gap may close. The moment on Ta (0.20 μB) counts as induced, and not as a spin. Induced moments are by Hirshfeld's partitioning.", "All of one atom's couplings add up to: V +222 meV. In such a sum each counts as positive where it favours this order. The model fades them out between 7 and 14 Å, and each sum is of the faded ones, though the chief couplings are given whole. Pairs that the crystal's symmetry relates have different couplings in this order, which no Heisenberg model on a rigid lattice would give. The couplings are therefore averaged, and then add up to: V +197 meV. In the model, parallel spins lie 167 meV per spin above this order, with the structure held.", "Cooled in UppASD, the model ends in a spiral or canted state, 0.46 meV per spin below this order. That gain is 0.5% of the cooled state's energy. In that state the V–V pairs at 7.31 Å that are parallel in this order have a mean cosine of 0.00, and the V–V pairs at 7.31 Å that are opposed in this order have a mean cosine of −0.10. That is for the averaged couplings. With those that were calculated, a small turn lowers this order's energy.", "In a classical Monte Carlo (UppASD) the cooled state orders at 92 K, against 764 K in mean field. That state isn't the collinear order that was calculated, but is nearly level with it and has no net moment either, so its temperatures are taken for the crystal's. In one direction its order has next to no stiffness, since its layers or chains are hardly coupled or since couplings cancel, and a lone layer or chain of such spins never quite orders. So the Monte Carlo's figure is only an estimate: the temperature at which the order spreads across the finite sample that was simulated, or across one of its layers. Whether and where the real crystal orders would depend on its anisotropy and on quantum fluctuations, which are left out.", "The response is on a k-mesh of 75 points, with a smearing of 0.05 eV. The DFT code warned that this smearing is too wide for a gap on that mesh, so the couplings may be far from those at 0 K.", "The remaining notes are on the crystal's structure and ground state.", "Another structure of this formula, one from OQMD in space group C2/m too but with its atoms arranged differently, lies 46 meV per atom below the crystal.", "In its magnetic order, a distortion strains the crystal by up to 0.2% and shifts atoms by up to 0.03 Å, which is averaged out in the structure that is given.", "The ground state's band edges weren't searched for again with spin–orbit coupling, so its gap with that may be too wide.", "Calculated moments can open a gap as narrow as this crystal's in one that is really a metal, as r²SCAN's do in TaSe₂, though a real gap may also be wider."]}, "run_times": {"this_property": ["r²SCAN single point (20 atoms, 40 k-points, spin-polarised, light settings): 15 s on 16 vCPUs (Intel Xeon).", "r²SCAN single point with exchange couplings (20 atoms, 75 k-points, spin-polarised): 5.5 min on 16 vCPUs (Intel Xeon).", "UppASD, classical Heisenberg Monte Carlo temperature scan with the model's ground state (4 spins and 230 couplings per cell, supercells of some thousands of spins): 1.8 min on 2 vCPUs (AMD EPYC).", "UppASD, classical Heisenberg Monte Carlo temperature scan with the model's ground state, repeated with runs 16 times as long (4 spins and 230 couplings per cell, supercells of some thousands of spins): 8.2 min on 4 vCPUs (AMD EPYC).", "Together these used 2.1 vCPU-hours."]}}